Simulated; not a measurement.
{"formula": "ScIr2PdB", "space_group": "P4/mmm", "property": "plasma frequency and Fermi velocity", "method": {"name": "r²SCAN", "program": "The DFT code and BoltzTraP2 26.3.1", "known_error": "In our tests on 28 metals, its plasma frequencies missed the measured ones by 13% in the median and were mostly too high, most of all in the magnets Fe and FeSn, at 1.7 and 2.6 times the measured."}, "notes": ["BoltzTraP2 interpolated the bands from 648 irreducible k-points. The sums over the Fermi surface are at 300 K, without spin–orbit coupling. The plasma frequency is Drude's, unscreened. All electrons are taken to have one mean free path λ, which isn't calculated. Correlations that make electrons heavier are left out."], "structure": {"cell": {"a": 4.123, "c": 4.174}, "sites": [["Sc", "1a", 0, 0, 0], ["Ir", "2e", 0, 0.5, 0.5], ["Pd", "1c", 0.5, 0.5, 0], ["B", "1d", 0.5, 0.5, 0.5]], "relaxed_in": "r²SCAN", "starting_structure": "a calculated one from the Alexandria database"}, "values": {"plasma_frequency_eV": 2.04, "rms_fermi_velocity_1e5_m_per_s": 3.89, "resistivity_times_mean_free_path_1e-16_ohm_m2": 53.7, "lowest_plasma_frequency_eV": 1.98, "highest_plasma_frequency_eV": 2.15, "resistivity_times_mean_free_path_along_best_axis_1e-16_ohm_m2": 36.8, "resistivity_times_mean_free_path_along_worst_axis_1e-16_ohm_m2": 69.8}, "ground_state": {"method": "r²SCAN", "program": "dft", "energy_above_hull_meV_per_atom": 109, "magnetic_order": "none"}, "notes_on_the_results": {"notes": ["The plasma frequency is 1.98 eV in the ab plane and 2.15 along c, with a root mean square of 2.04. On their own k-mesh, these sums have 0.15 states per eV and atom at the Fermi level.", "The resistivity times λ is 69.8 × 10⁻¹⁶ Ω m² in the ab plane and 36.8 along c, with a harmonic mean of 53.7."]}, "run_times": {"this_property": ["r²SCAN single point with band energies, 4 runs (5 atoms, 588 k-points): from 13 s (bands at 112 k-points) to 17 s (bands at 320 k-points) on 4 vCPUs (Intel Xeon), summing to 61 s.", "r²SCAN single point with band energies (5 atoms, 588 k-points, bands at 648 k-points): 4 s on 16 vCPUs (AMD EPYC).", "BoltzTraP2, band interpolation and Boltzmann transport, 3 runs (5 atoms): from 9 s (4 bands, 112 irreducible k-points) to 12 s (4 bands, 648 irreducible k-points) on 4 vCPUs (AMD EPYC), summing to 33 s.", "Together these used 7.3 vCPU-minutes."]}}